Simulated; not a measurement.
{"title": "Infrared bands before and after a step. First ligand exchange, on hydroxylated monoclinic ZrO₂(-111), with 4.5 bridging OH per nm²: MoO₂Cl₂ binds at O–H and loses Cl as HCl", "sort": "first ligand exchange", "process": "Steps of this sort occur in a precursor's half-cycle of atomic layer deposition. These molecules and this surface are one of many combinations that were calculated for comparison, and need not be a working process.", "equation": "O–H* + MoO₂Cl₂ → O–MoO₂Cl* + HCl", "notation": "A star marks what is bound to the surface.", "surface": "hydroxylated monoclinic ZrO₂(-111), with 4.5 bridging OH per nm²", "molecules": ["MoO₂Cl₂, dichlorodioxomolybdenum", "HCl, hydrogen chloride"], "series": [{"series": "on several surfaces: MoO₂Cl₂ binds at X–H and loses Cl as HCl", "what_changes": "the surface", "here": "hydroxylated monoclinic ZrO₂(-111), with 4.5 bridging OH per nm²"}], "method": {"structures": "The slab was cut from the bulk crystal, with 3 trilayers, of which the lowest is held. Water was split on it, at places that were sought with the learned potential PET-MAD and ranked in r²SCAN+rVV10. Its back has the same ending, which is held too. The cell has r²SCAN+rVV10's own lattice constants. Every OH bridges two Zr, whereas half of those on the like face of HfO₂ are terminal, so the two differ in their sites as well as their cation. A learned potential (or in a few steps a rule) proposed the step's product, and r²SCAN+rVV10 in our DFT code relaxed it and the surface before the step. Lower forms may exist. The periodic cell is 11.97 by 12.18 Å at 114°, with about 10 Å of vacuum along z. For this record each method relaxed all but the 45 held atoms again, in that same cell, by our quasi-Newton optimiser on VASP's forces, to 0.015 eV/Å unless a doubt says otherwise.", "dft": "Plane-wave PAW DFT in VASP 6.6.1, with a cutoff of 520 eV, the Γ point alone, Gaussian smearing of 0.01 eV, a dipole correction, and no spin unless a note says so. A value is r²SCAN+rVV10's unless it names another method.", "vibrations": "Each method's force constants are from central differences of its forces, at ±0.03 Å, or ±0.015 Å for an H on C, N, O, F or another H. Only the atoms whose positions are listed move: the added and the reacting groups, some other groups whose bond to H the step stretches, shortens or turns, and some of the atoms that hold them. The others are held in place, and atoms that a translation of the slab relates share their constants.", "bands": "A band gathers nearby modes with one assignment, and gives their summed intensity and their mean wavenumber, weighted by the intensities of r²SCAN+rVV10's modes. Another method's modes, and those with every moving H replaced by D, are matched by overlap, and left out where that is poor. Modes under 300 cm⁻¹ aren't given, nor the slab's own, nor most that are dark because like groups move out of phase. A band's coupling is the kinetic energy that the held neighbours would have as free masses, as a share of its own. It's stated from 4%, where the band is less sure, and the band is left out from 8%, or from 30% for a ligand's own motion. Some that are given still lie among the slab's own phonons, and would mix with them.", "assignments": "Our code makes the assignments, by each bond's share of the potential energy and the bends' kinetic energies. Shares are rough for bends, and for bonds in a ring or a bridge, so a name with a share under half is unsure too. “On” lists a group's bonded neighbours, and a dash says nothing of a bond's order. Symmetric and antisymmetric compare a bridge's bonds to like atoms, and otherwise the like bonds of the atom that is named first. A skeletal bend changes the directions of the named atom's bonds to heavy atoms. Its share is scaled down above 1100 cm⁻¹, where such motion is mostly recoil. A group is called hydrogen-bonded if its H points towards a C, N, O or F within 2.2 Å, and weakly so within 2.6 Å. Those limits are 2.3 and 2.9 Å for a heavier chalcogen or halogen, and 1.8 and 2.05 Å for a hydride. A force constant is the Cartesian one between the bond's two atoms, along the bond, and not a valence one.", "intensities": "An intensity is the usual double-harmonic one, per mole of cells, for only the named directions of the field. The normal one is from the slope of the whole cell's dipole, so it includes the slab's screening, and is that for a field in the vacuum. That slope is found from the forces in fields of ±0.1 V/Å in PBEsol, and otherwise from the displacements. The in-plane one sums both directions, from PBEsol's Born charges by perturbation theory, with no dipole correction. These are rough on so few k-points, and what their sum misses zero by is taken off the slab's own heavy atoms.", "anharmonicity": "“With anharmonicity” is an estimate for stretches of H, which takes each bond as a Morse oscillator whose exponent is from DFT's forces at ±0.06 Å, with one exponent for all of a carbon's H. It's rough for hydrogen-bonded groups."}, "known_errors": ["Against 27 measured bands of groups on oxides and nitrides, mostly as powders or films, r²SCAN+rVV10's wavenumbers (with anharmonicity for stretches of H, and otherwise harmonic) are a median 1.5% off, or 27 cm⁻¹, with 11 too high. 25 are within 6%, and the worst is 9% off. Of 24 differences of 20 cm⁻¹ or more between like bands, 19 have the right sign, and their median error is 60%. 2 more measured bands couldn't be matched with a calculated one. 1 hadn't finished, and couldn't turn the verdict. That missed our marks, which were a median of 2.5%, nine in ten within 6%, four signs in five, and differences to 50%.", "Intensities weren't checked on surfaces. In 21 measured bands of 8 small gases, r²SCAN+rVV10's are a median 18% off, and lie between 0.7 and 1.6 times the measured ones, which are themselves unsure by 10 to 20%.", "On 10 structures, letting one more shell of atoms move moved the bands above 1200 cm⁻¹ by a median of under 0.1% (at most 0.9%), and moved or split the lower ones by a median 0.7% (at most 7.4%). The former's intensities of over 10 km/mol changed by a median of under 1% (at most 87%).", "On 10 structures, a cutoff of 800 eV with finer grids (or on a metal a finer k-mesh and semicore shells) moved the bands above 1200 cm⁻¹ by a median 0.4% (at most 0.9%), and moved or split the lower ones by a median 0.2% (at most 2.1%). The former's intensities of over 10 km/mol changed by a median 3% (at most 25%).", "Wavenumbers are unscaled, and are for this one structure at rest, with its periodic images moving in phase. Overtones, Fermi resonances, line widths, temperature, other conformers and sites, and coupling to groups that are held are all left out."], "before_the_step": {"moving_atoms": "H₄O₅", "modes_given": "9 of 27", "bands": [{"assignment": "O–H stretch of OH on two Zr", "at": "O115 O116 O117 O119", "modes": 4, "harmonic_per_cm": {"r²SCAN+rVV10": 3771, "rev-vdW-DF2": 3644, "PBEsol": 3661}, "range_per_cm": [3745, 3777], "with_anharmonicity_per_cm": 3584, "harmonic_with_D_per_cm": 2744, "bond_Å": {"r²SCAN+rVV10": 0.964, "rev-vdW-DF2": 0.975, "PBEsol": 0.975}, "force_constant_eV_per_Å2": 48.4}, {"assignment": "bend of OH on two Zr", "at": "O115 O116 O117 O119", "modes": 4, "harmonic_per_cm": {"r²SCAN+rVV10": 771, "rev-vdW-DF2": 756, "PBEsol": 761}, "range_per_cm": [764, 783], "harmonic_with_D_per_cm": 572}, {"assignment": "bend of OH on two Zr", "at": "O119", "modes": 1, "harmonic_per_cm": {"r²SCAN+rVV10": 710, "rev-vdW-DF2": 700, "PBEsol": 704}, "harmonic_with_D_per_cm": 520}], "strongest_left_out_for_their_coupling": ["bend of OH on two Zr", "antisymmetric Zr–O stretch of OH on two Zr", "symmetric Zr–O stretch of OH on two Zr", "skeletal bend at OH on two Zr"], "positions_Å": "O107 9.83 1.51 13.55; O115 6.04 -1.15 14.52; O116 6.71 6.26 14.52; O117 12.36 2.56 14.52; O119 8.65 3.13 14.79; H121 6.55 -0.52 15.05; H122 7.22 6.89 15.04; H123 12.87 3.18 15.04; H125 8.19 3.89 15.18"}, "after_the_step": {"moving_atoms": "MoZr₃H₃O₇Cl", "modes_given": "12 of 45", "bands": [{"assignment": "O–H stretch of OH on two Zr", "at": "O117", "modes": 1, "harmonic_per_cm": {"r²SCAN+rVV10": 3832, "rev-vdW-DF2": 3703, "PBEsol": 3743}, "with_anharmonicity_per_cm": 3646, "harmonic_with_D_per_cm": 2790, "bond_Å": {"r²SCAN+rVV10": 0.96, "rev-vdW-DF2": 0.971, "PBEsol": 0.969}, "force_constant_eV_per_Å2": 50.4}, {"assignment": "O–H stretch of OH on two Zr", "at": "O116", "modes": 1, "harmonic_per_cm": {"r²SCAN+rVV10": 3780, "rev-vdW-DF2": 3656, "PBEsol": 3674}, "with_anharmonicity_per_cm": 3595, "harmonic_with_D_per_cm": 2751, "bond_Å": {"r²SCAN+rVV10": 0.964, "rev-vdW-DF2": 0.974, "PBEsol": 0.975}, "force_constant_eV_per_Å2": 48.8}, {"assignment": "O–H stretch of weakly hydrogen-bonded OH on two Zr", "at": "O115", "modes": 1, "harmonic_per_cm": {"r²SCAN+rVV10": 3682, "rev-vdW-DF2": 3547, "PBEsol": 3533}, "with_anharmonicity_per_cm": 3485, "harmonic_with_D_per_cm": 2679, "bond_Å": {"r²SCAN+rVV10": 0.969, "rev-vdW-DF2": 0.98, "PBEsol": 0.982}, "force_constant_eV_per_Å2": 46.3, "hydrogen_bond": "2.22 Å from H to O"}, {"assignment": "symmetric Mo–O stretch of O on Mo and Zr", "at": "O128", "modes": 1, "harmonic_per_cm": {"r²SCAN+rVV10": 876, "rev-vdW-DF2": 850, "PBEsol": 863}, "harmonic_with_D_per_cm": 876, "bond_Å": {"r²SCAN+rVV10": 1.758, "rev-vdW-DF2": 1.768, "PBEsol": 1.76}, "force_constant_eV_per_Å2": 33.7}, {"assignment": "bend of OH on two Zr", "at": "O115", "modes": 1, "harmonic_per_cm": {"r²SCAN+rVV10": 855, "rev-vdW-DF2": 841, "PBEsol": 852}, "harmonic_with_D_per_cm": 626, "normal_intensity_km_per_mol": {"r²SCAN+rVV10": 0.0, "rev-vdW-DF2": 0.0, "PBEsol": 0.0}}, {"assignment": "antisymmetric Mo–O stretch of O on Mo and Zr", "at": "O119 O129", "modes": 2, "harmonic_per_cm": {"r²SCAN+rVV10": 824, "rev-vdW-DF2": 801, "PBEsol": 807}, "range_per_cm": [818, 833], "by_field_per_cm": {"normal": 832, "in_plane": 824}, "harmonic_with_D_per_cm": 822, "bond_Å": {"r²SCAN+rVV10": 1.774, "rev-vdW-DF2": 1.784, "PBEsol": 1.778}, "force_constant_eV_per_Å2": 31.3}, {"assignment": "bend of OH on two Zr", "at": "O116", "modes": 1, "harmonic_per_cm": {"r²SCAN+rVV10": 785, "rev-vdW-DF2": 769, "PBEsol": 773}, "harmonic_with_D_per_cm": 580, "normal_intensity_km_per_mol": {"r²SCAN+rVV10": 2.0, "rev-vdW-DF2": 1.8, "PBEsol": 1.3}}, {"assignment": "bend of OH on two Zr", "at": "O117", "modes": 1, "harmonic_per_cm": {"r²SCAN+rVV10": 700, "rev-vdW-DF2": 688, "PBEsol": 678}, "harmonic_with_D_per_cm": 562}, {"assignment": "bend of OH on two Zr", "at": "O115", "modes": 1, "harmonic_per_cm": {"r²SCAN+rVV10": 585, "rev-vdW-DF2": 583, "PBEsol": 592}, "harmonic_with_D_per_cm": 442}, {"assignment": "Zr–O stretch of O on Mo and three Zr", "at": "O107", "share_percent": 37, "mixed_with": "Mo–O stretch of O on Mo and three Zr (32%); Zr–O stretch of O on Mo and Zr (20%)", "coupling_percent": 5, "modes": 1, "harmonic_per_cm": {"r²SCAN+rVV10": 526, "rev-vdW-DF2": 509, "PBEsol": 513}, "harmonic_with_D_per_cm": 522, "normal_intensity_km_per_mol": {"r²SCAN+rVV10": 1.4, "rev-vdW-DF2": 1.5, "PBEsol": 1.4}, "bond_Å": {"r²SCAN+rVV10": 2.208, "rev-vdW-DF2": 2.206, "PBEsol": 2.206}, "force_constant_eV_per_Å2": 2.7}, {"assignment": "Zr–O stretch of O on Mo and Zr", "at": "O129", "share_percent": 37, "mixed_with": "antisymmetric Zr–O stretch of O on Mo and three Zr (35%); Mo–O stretch of O on Mo and three Zr (20%)", "coupling_percent": 5, "modes": 1, "harmonic_per_cm": {"r²SCAN+rVV10": 496, "rev-vdW-DF2": 480, "PBEsol": 484}, "harmonic_with_D_per_cm": 498, "bond_Å": {"r²SCAN+rVV10": 2.243, "rev-vdW-DF2": 2.249, "PBEsol": 2.227}, "force_constant_eV_per_Å2": 1.8}], "strongest_left_out_for_their_coupling": ["antisymmetric Zr–O stretch of O on Mo and three Zr", "Zr–O stretch of O on Mo and Zr", "antisymmetric Zr–O stretch of OH on two Zr", "bend of OH on two Zr", "Zr–O stretch of OH on two Zr", "symmetric Zr–O stretch of OH on two Zr"]}, "difference_spectrum": {"about": "r²SCAN+rVV10's harmonic spectrum of the moving groups alone, after the step less before, for a field along the normal, with Gaussian lines 20 cm⁻¹ wide at half height. These are its largest peaks above 950 cm⁻¹ that come from the bands given, each as the km/mol of one line of the same height. A band that only shifts makes a loss beside a gain, though one of the two can be too low or too weak to be listed. Gases aren't included. Nor are any groups that were held, whose intensities can change by as much or more, as an adsorbate screens or turns them.", "peaks": [{"per_cm": 3832, "mostly": "O–H stretch of OH on two Zr"}, {"per_cm": 3775, "mostly": "O–H stretch of OH on two Zr"}, {"per_cm": 3746, "mostly": "O–H stretch of OH on two Zr"}, {"per_cm": 3682, "mostly": "O–H stretch of weakly hydrogen-bonded OH on two Zr"}], "held_groups": "By PBEsol's forces in fields of ±0.1 V/Å, and with each bond as a local mode, the held bonds' stretches' summed normal intensity goes from 8 to 6 km/mol for 2 O–H."}, "run_times": ["r²SCAN+rVV10 relaxation in VASP, after a rough warm-up in PBEsol, 4 runs (126 to 129 atoms): 1,442 to 9,441 s each on 32 vCPUs (AMD EPYC, Intel Xeon).", "r²SCAN+rVV10 force constants and dipole derivatives by finite differences in VASP, after a rough warm-up in PBEsol, 8 runs (126 to 129 atoms): 2,337 to 17,525 s each on 32 vCPUs (AMD EPYC, Intel Xeon).", "rev-vdW-DF2 relaxation in VASP, after a rough warm-up in PBEsol, 4 runs (126 to 129 atoms): 1,068 to 17,806 s each on 16 vCPUs (AMD EPYC).", "rev-vdW-DF2 force constants and dipole derivatives by finite differences in VASP, after a rough warm-up in PBEsol, 6 runs (126 to 129 atoms): 2,458 to 19,999 s each on 16 vCPUs (AMD EPYC, Intel Xeon).", "PBEsol relaxation in VASP, after a rough warm-up in PBEsol, 4 runs (126 to 129 atoms): 904 to 15,540 s each on 16 vCPUs (AMD EPYC).", "PBEsol force constants and dipole derivatives by finite differences in VASP, after a rough warm-up in PBEsol, 6 runs (126 to 129 atoms): 1,588 to 9,583 s each on 16 vCPUs (AMD EPYC).", "PBEsol Born charges by perturbation theory in VASP, after a rough warm-up in PBEsol, 2 runs (126 to 129 atoms): 8,080 to 9,747 s each on 16 vCPUs (AMD EPYC).", "PBEsol forces in two fields along the normal in VASP, after a rough warm-up in PBEsol, 2 runs (126 to 129 atoms): 925 to 1,052 s each on 16 vCPUs (AMD EPYC)."]}